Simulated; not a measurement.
{"reaction": "ZrCl4(OMe2) → ZrCl4 + Me2O", "what": "Loss of OMe2 from tetrachloro(dimethyl ether)zirconium as a neutral molecule, in the gas", "ligands": {"OMe2": "dimethyl ether"}, "about": "Each species is calculated as one uncharged molecule in vacuum, in its lowest form found, whatever its form in a real solid, liquid or vapour. Molecules are chosen to fill series, and some have never been made.", "series": ["Loss of OMe2 from MCl4(OMe2) as a neutral molecule, in the gas", "Loss of L from ZrCl4L as a neutral molecule, in the gas", "Loss of OMe2 from Zr(OMe2)Z4 as a neutral molecule, in the gas"], "method": {"program": "The DFT code, in Gaussian basis sets, with all electrons and scalar relativity (X2C).", "structures": "Shapes, conformers and spins were searched with the learned potential OrbMol-v2. The lowest few of each spin were then relaxed in PBE0-D3(BJ), which also gave the harmonic vibrations. That used x2c-TZVPPall on C and H, and the energies' basis on other atoms.", "energies": "Single points on those structures, each with a search for lower electronic states, in x2c-TZVPPall (quadruple zeta from K on) with added diffuse functions, and with no counterpoise correction. Open shells are unrestricted, and so is a singlet where that lowers it. Each species has the spin that is lowest in ωB97M-V, which is the main method. ωB97M(2) is a double hybrid.", "CCSD(T)": "On restricted Hartree–Fock orbitals, in x2c-TZVPPall, plus MP2's change on going to x2c-QZVPPall with added diffuse functions. Hf to Hg instead have cc-pwCVTZ-PP and cc-pwCVQZ-PP, with core potentials. The valence is correlated, with any shells just under it, and the rest is frozen. It isn't extrapolated to a complete basis.", "thermal_terms": "An ideal gas at 1 bar, of rigid rotors with PBE0-D3(BJ)'s unscaled harmonic vibrations. The entropy of modes under about 100 cm⁻¹ is damped by Grimme's formula. Only one conformer counts, so entropies and free energies of floppy molecules are rough. All the methods share these terms, and the spin–orbit shift.", "charges_and_bond_orders": "Intrinsic charges and spin populations come from the DFT code's own form of intrinsic atomic orbitals, and bond orders are Wiberg–Mayer indices in similar orbitals.", "spin_orbit_coupling": "Its shift is that of self-consistent two-component PBE0, in a triple-zeta basis with spin–orbit core potentials on heavy atoms. A light degenerate radical has its first-order lowering instead, and a free F, Cl or Br atom has its hydride's shift plus that lowering (an atom's from the DFT code's built-in PBE atom)."}, "check_against_measurements": "This reaction counts as unchecked, as the check had too few cases like it. On 25 measured binding enthalpies of neutral ligands (mostly CO on transition metals, and amines and ethers on group 13), ωB97M-V is off by a mean of 13 kJ/mol (12%), and misses the marks that were set beforehand.", "check_of_the_search": "Of 139 random reactions that were searched again, with 2.5 times the effort and other random starts, 0 of 263 species and 2 of 32 saddles came out over 4 kJ/mol lower. The largest fall in a barrier was 41 kJ/mol (13%). The reaction enthalpies moved by a mean of 0.1 kJ/mol (0.04%). That leaves out 1 whose repeat hadn't ended.", "products_less_reactants": {"enthalpy_at_298_K_kJ_per_mol": {"ωB97M-V": 73.6, "PBE0-D3(BJ)": 64.7, "r²SCAN-D4": 65.7, "ωB97M(2)": 74.3, "CCSD(T)": 75.6}, "agreement": "The 5 values agree on its sign. They span 11 kJ/mol, or 15% of ωB97M-V's.", "its_parts_kJ_per_mol": {"ωB97M-V electronic energy": 81.1, "spin–orbit shift": 0.0, "PBE0-D3(BJ) zero-point energy": -7.0, "heating to 298 K": -0.4}, "PBE0-D3(BJ)_entropy_at_298_K_J_per_mol_K": 148, "ωB97M-V_Gibbs_energy_at_1_bar_kJ_per_mol": {"298 K": 29, "500 K": -2, "700 K": -32}, "D3(BJ)_dispersion's_part_of_PBE0's_value_kJ_per_mol": 19.1}, "the_broken_bond_in_PBE0-D3(BJ)": {"ligand": "OMe2", "distances_Å": {"Zr–O": 2.377}, "bond_order": 0.25, "relaxed_force_constant_N_per_m": 61, "ligand's_intrinsic_charge_e": 0.13, "ligand's_Bader_charge_e": 0.04, "electronic_energy_to_part_the_unrelaxed_fragments_kJ_per_mol": 109, "their_relaxation_afterwards_kJ_per_mol": {"the rest": -32, "the ligand": -4}}, "ceilings_on_the_rate": {"method": "A rough ceiling, as no path was searched: the equilibrium constant, times the rate at which the two products would rejoin if every collision of hard spheres 5 Å across did so, and at most kT/h. A barrier to rejoining, a change of spin or the need to line up makes the real rate lower, perhaps by powers of ten. It's the forward rate alone, in the high-pressure limit, so a small molecule at a reactor's pressure can be far slower, and a surface far faster. The rates aren't checked against measurements, and an error of 10 kJ/mol changes one 8-fold at 300 °C. The methods share their entropies, whose error can be tenfold too, and isn't in the spread.", "200 °C": {"log10_of_the_rate_per_s": {"ωB97M-V": 9.5, "PBE0-D3(BJ)": 10.5, "r²SCAN-D4": 10.4, "ωB97M(2)": 9.4, "CCSD(T)": 9.3}, "spread_across_methods_in_powers_of_ten": 1.2, "in_ωB97M-V": {"set_by": "the products' parting", "ΔH_kJ_per_mol": 71, "log10_of_the_prefactor_of_exp(−ΔH/RT)_per_s": 17.3}}, "300 °C": {"log10_of_the_rate_per_s": {"ωB97M-V": 10.9, "PBE0-D3(BJ)": 11.7, "r²SCAN-D4": 11.6, "ωB97M(2)": 10.8, "CCSD(T)": 10.7}, "spread_across_methods_in_powers_of_ten": 1.0, "in_ωB97M-V": {"set_by": "the products' parting", "ΔH_kJ_per_mol": 69, "log10_of_the_prefactor_of_exp(−ΔH/RT)_per_s": 17.2}}, "400 °C": {"log10_of_the_rate_per_s": {"ωB97M-V": 11.9, "PBE0-D3(BJ)": 12.5, "r²SCAN-D4": 12.5, "ωB97M(2)": 11.8, "CCSD(T)": 11.7}, "spread_across_methods_in_powers_of_ten": 0.8, "in_ωB97M-V": {"set_by": "the products' parting", "ΔH_kJ_per_mol": 68, "log10_of_the_prefactor_of_exp(−ΔH/RT)_per_s": 17.1}}}, "species": [{"species": "ZrCl4(OMe2)", "name": "tetrachloro(dimethyl ether)zirconium", "formula": "C2H6Cl4OZr", "spin": "singlet", "starts_relaxed": {"by the learned potential": 40, "by DFT, until clearly higher": 1}, "in_PBE0-D3(BJ)": {"bonds_to_the_centre": [{"ligand": "Cl", "count": 2, "distances_Å": {"Zr–Cl": 2.348}, "bond_order": 0.97, "relaxed_force_constant_N_per_m": 211, "ligand's_intrinsic_charge_e": -0.36}, {"ligand": "Cl", "count": 1, "distances_Å": {"Zr–Cl": 2.36}, "bond_order": 0.95, "relaxed_force_constant_N_per_m": 201, "ligand's_intrinsic_charge_e": -0.38}, {"ligand": "Cl", "count": 1, "distances_Å": {"Zr–Cl": 2.334}, "bond_order": 1.05, "relaxed_force_constant_N_per_m": 228, "ligand's_intrinsic_charge_e": -0.32}, {"ligand": "OMe2", "count": 1, "distances_Å": {"Zr–O": 2.377}, "bond_order": 0.25, "relaxed_force_constant_N_per_m": 61, "ligand's_intrinsic_charge_e": 0.13}], "angles_degrees": {"Cl–Zr–Cl": [97, 98, 117, 119], "Cl–Zr–O": [80, 84, 177]}, "centre's_charge_e": {"intrinsic": 1.29, "Bader": 2.43}, "dipole_moment_D": 5.51, "highest_filled_level_eV": -8.83, "orbital_gap_eV": 6.48, "zero_point_energy_kJ_per_mol": 229.6, "entropy_at_298_K_J_per_mol_K": 479, "strongest_harmonic_infrared_bands_[cm⁻¹,km/mol]": [[391, 130], [402, 245], [936, 100], [1095, 73], [3048, 61]], "atoms_Å": "Zr 0.000 0.000 0.000; Cl 0.551 -0.737 -2.160; Cl -0.658 2.243 0.326; Cl 2.176 0.241 0.808; Cl -0.718 -1.638 1.520; C -2.565 0.549 -2.023; O -2.234 -0.115 -0.803; C -3.318 -0.015 0.121; H -2.706 1.616 -1.838; H -1.747 0.394 -2.719; H -3.481 0.113 -2.427; H -3.063 -0.603 0.997; H -3.472 1.030 0.400; H -4.220 -0.416 -0.345"}}, {"species": "ZrCl4", "name": "zirconium tetrachloride", "formula": "Cl4Zr", "spin": "singlet", "starts_relaxed": {"by the learned potential": 16, "by DFT, until clearly higher": 3}, "in_PBE0-D3(BJ)": {"bonds_to_the_centre": [{"ligand": "Cl", "count": 4, "distances_Å": {"Zr–Cl": 2.316}, "bond_order": 1.06, "relaxed_force_constant_N_per_m": 249, "ligand's_intrinsic_charge_e": -0.32}], "angles_degrees": {"Cl–Zr–Cl": [109, 110]}, "centre's_charge_e": {"intrinsic": 1.26, "Bader": 2.37}, "dipole_moment_D": 0.0, "highest_filled_level_eV": -9.71, "orbital_gap_eV": 7.02, "zero_point_energy_kJ_per_mol": 13.0, "entropy_at_298_K_J_per_mol_K": 363, "strongest_harmonic_infrared_bands_[cm⁻¹,km/mol]": [[105, 8], [427, 352]], "atoms_Å": "Zr 0.000 0.000 0.000; Cl 0.553 -2.246 0.125; Cl 0.096 0.698 -2.206; Cl 1.498 1.234 1.263; Cl -2.144 0.314 0.816"}}, {"species": "Me2O", "name": "dimethyl ether", "formula": "C2H6O", "smiles": "COC", "spin": "singlet"}], "run_times": ["search over shapes, conformers and spins, with the learned potential OrbMol-v2, 3 runs (5 to 14 atoms): 13 to 115 s each on 4 vCPUs (AMD EPYC).", "PBE0-D3(BJ) relaxations and vibrations, in the DFT code (14 atoms): 254 s on 8 vCPUs (AMD EPYC).", "single points in four functionals, with PBE0's charges and bond orders, in the DFT code (14 atoms): 119 s on 8 vCPUs (AMD EPYC).", "PBE0-D3(BJ) relaxations and vibrations, in the DFT code, 2 runs (5 to 9 atoms): 11 to 208 s each on 4 vCPUs (AMD EPYC).", "single points in four functionals, with PBE0's charges and bond orders, in the DFT code, 2 runs (5 to 9 atoms): 22 to 40 s each on 4 vCPUs (AMD EPYC).", "PBE0 single points without and with spin–orbit coupling, in the DFT code (14 atoms): 26 s on 8 vCPUs (Intel Xeon).", "CCSD(T) in a triple-zeta basis, and MP2 in a quadruple-zeta one, in the DFT code (14 atoms): 414 s on 16 vCPUs (AMD EPYC).", "PBE0 single points without and with spin–orbit coupling, in the DFT code, 2 runs (5 to 9 atoms): 4 to 7 s each on 4 vCPUs (AMD EPYC).", "CCSD(T) in a triple-zeta basis, and MP2 in a quadruple-zeta one, in the DFT code, 2 runs (5 to 9 atoms): 9 to 30 s each on 8 vCPUs (AMD EPYC).", "PBE0-D3(BJ) single points of the two unrelaxed fragments, in the DFT code (5 atoms): 13 s on 4 vCPUs (AMD EPYC)."]}